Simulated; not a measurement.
{"formula": "RbPt2Se3", "space_group": "R-3m", "property": "large polarons", "method": {"name": "r²SCAN+rVV10, by Fröhlich's model and Feynman's solution of it, from the band masses, the Born charges and the vibrations at Γ, with the response to a field in r²SCAN", "program": "dft", "known_error": "In our tests on six simple semiconductors and halides, the electrons' coupling lay within 20% of the value that follows from measurements in five (listed by Devreese, arXiv:cond-mat/0004497) and was half of it in CuCl (whose measured phonon we took from memory), and holes, edges of d or f bands and compounds of Pb, Bi or Po weren't tested."}, "notes": ["Spin–orbit coupling is left out. Where an edge is made of the levels of Pt or Se, other than s levels, it can change that carrier's mass severalfold, and the other values change with the mass.", "Masses are in electron masses, at the polar phonons' energy from each band edge, and α is the Fröhlich coupling. The model leaves out short-range forces, which can trap a carrier whatever its α.", "Here k is in the reciprocal vectors of the cell that is given.", "The remaining notes are on the crystal's structure and ground state.", "The gap in r²SCAN+rVV10 is typically 20 to 30% too narrow, by our tests.", "With spin–orbit coupling a gap in r²SCAN+rVV10 is usually too narrow, so it needn't be nearer the real one than the gap without."], "caution": "Some of these results are doubtful; see the notes after them.", "values": {"electron_frohlich_coupling": null, "electron_polaron_binding_meV": null, "electron_polaron_mass_m_e": null, "hole_frohlich_coupling": null, "hole_polaron_binding_meV": null, "hole_polaron_mass_m_e": null, "mean_longitudinal_polar_phonon_meV": null}, "structure": {"cell": {"a": 7.387, "c": 19.98}, "sites": [["Rb", "6c", 0, 0, 0.1999], ["Pt", "3a", 0, 0, 0], ["Pt", "9e", 0.5, 0, 0], ["Se", "18h", 0.1626, 0.8374, 0.6038]], "relaxed_in": "r²SCAN+rVV10", "starting_structure": "a calculated one from the Materials Project"}, "ground_state": {"method": "r²SCAN+rVV10", "program": "dft", "energy_above_hull_meV_per_atom": 0, "magnetic_order": "none"}, "notes_on_the_results": {"notes": ["A polar vibration is so soft that the coupling depends on small errors in the forces. The lowest polar one lies at 44 cm⁻¹, and its kinetic energy is 64% Rb, 25% Pt and 12% Se. Adding (2.5 meV)² to the square of each vibration's energy changes the coupling by more than our limit of 8%.", "ε∞ is 8.64 and ε₀ is 10.5, and 1/ε∞ − 1/ε₀, as a mean over directions, is 0.0229. The longitudinal polar modes that screen most lie between 6 and 29 meV. One mean stands for them only roughly. Of all this, only ε∞ counts as a value.", "Electrons, at the zone-boundary point k = (0, 0.5, 1): the conductivity mass is 0.36, and α uses ⟨√m⟩² = 0.39. Summed over the polar modes, α is 0.53, and with a mean phonon of 11 meV the length √(ħ/2mω) is 29.4 Å. The polaron is bound by 6.1 meV, and its mass is 0.40. None of these numbers for the electrons counts as a value, since they rest on that soft vibration.", "Holes, at the zone-boundary point k = (0, 0.5, 1): the conductivity mass is 1.2, and α uses ⟨√m⟩² = 1.5. Summed over the polar modes, α is 0.95, and with a mean phonon of 11 meV the length √(ħ/2mω) is 15.2 Å. The polaron is bound by 10.6 meV, and its mass is 1.5. With the band's anisotropy, the coupling is taken to add to the polaron's mass as α = 1.33 would in a round band. By direction and band, the masses run from about 0.64 to 8.4 or more, so one mass stands for them only roughly. None of these numbers for the holes counts as a value, since they rest on that soft vibration.", "With so narrow a calculated gap, ε∞ and a light band's mass can be far off, and the polarons' values with them."]}, "run_times": {"this_property": ["r²SCAN+rVV10 finite-difference Γ-point phonons with their ground state (12 atoms, 108 k-points): 91 s on 16 vCPUs (AMD EPYC).", "r²SCAN DFPT permittivity and Born charges with their ground state (12 atoms, 108 k-points, further k-points of its own for the field's response): 44 s on 16 vCPUs (AMD EPYC).", "r²SCAN+rVV10 single point with band energies (12 atoms, 3×3×3 k-mesh, bands at 98 k-points): 13 s on 16 vCPUs (AMD EPYC).", "Together these used 39 vCPU-minutes."]}}